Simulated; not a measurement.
{"formula": "La2Mg4CoRh", "space_group": "Amm2", "property": "magnetic moments under pressure", "method": {"name": "r²SCAN, from cells of slightly less and more volume with the shape and atoms relaxed, at 0 K", "program": "dft", "known_error": "In our tests of r²SCAN on three strongly magnetic metals, the net moment's fall with pressure was within 12% of the measured one in two of them, but three times too small in YFe₂, and in 29 crystals whose d ln m/d ln V was 1 or more, another meta-GGA found no magnetic order in half, and typically differed by a factor of two in the rest."}, "notes": ["The remaining notes are on the crystal's structure and ground state.", "r²SCAN puts the magnetic metals Cr, Fe and Co too low in energy beside many of their compounds, so one that has been made can seem unstable, most of all where that element is among its competing phases.", "r²SCAN can give a metal moments that are too large, or that the real one lacks, and can choose the wrong order."], "caution": "The crystal's structure or ground state is in some doubt; see the notes after the results.", "values": {"log_moment_slope_with_log_volume": 1.19, "hydrostatic_bulk_modulus_GPa": 50.6}, "structure": {"cell": {"a": 8.625, "b": 4.142, "c": 10.355}, "sites": [["La", "2a", 0, 0, 0], ["La", "2b", 0.5, 0, 0.1246], ["Mg", "4c", 0.1969, 0, 0.7171], ["Mg", "4c", 0.3071, 0, 0.4049], ["Co", "2a", 0, 0, 0.2857], ["Rh", "2b", 0.5, 0, 0.8333]], "relaxed_in": "r²SCAN", "starting_structure": "a calculated one from the Open Quantum Materials Database"}, "ground_state": {"method": "r²SCAN", "program": "dft", "energy_above_hull_meV_per_atom": 64, "magnetic_order": "ferromagnetic", "kind_of_order_is_decided_in_this_method": false}, "notes_on_the_results": {"notes": ["With 2% less and more volume (steps of 0.02 in ln V), and the shape and atoms relaxed, in the same magnetic order, the pressure changes by +1.05 and −0.97 GPa, which is a bulk modulus of 50.6 GPa. Each 1% of volume changes a by 0.41%, b by 0.16% and c by 0.43%.", "The integral of the spin density's size, which is 0.31 μB per atom, changes by −2.48% when squeezed and by +2.27% when stretched, so d ln m/d ln V is 1.19. The net moment changes by −0.018 and +0.008 μB per formula unit.", "The remaining notes are on the crystal's structure and ground state.", "The magnetic order is undecided, since the lowest states are too close to rank with confidence."]}, "run_times": {"this_property": ["r²SCAN relaxation in a fixed cell, 8 runs (8 atoms, 480 k-points, spin-polarised): from 37 s (2 steps) to 94 s (5 steps) on 16 vCPUs (AMD EPYC), summing to 7.1 min."]}}